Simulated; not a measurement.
{"film": "amorphous In–Zn oxide (In:Zn = 1:1)", "defect": "two H in an oxygen vacancy", "method": "Plane-wave PAW DFT in VASP 6.6.1, with the potentials In_d, Ga_d_GW, Zn, O and H, at 450 eV, in a periodic amorphous cell of about 72 metal atoms, made self-consistent at the one k-point (¼, ¼, ¼). Each run begins with a rough one in PBEsol, which in a charged cell gives a BRMIX warning, as it starts from neutral atoms. Every run is a single point at a structure that r²SCAN relaxed in our DFT code, in a cell that a learned potential had quenched. A defect's structure is a minimum from a search about one site. It needn't be the lowest there, nor its charge the stable one. The cell has one defect for about 100 O, and a uniform background cancels any charge. Its O are matched to the perfect film's by the least movement, which also names any vacant site, and a distance from the defect is from the nearest of that site and its H. r²SCAN and LAK are meta-GGAs, and HSE06 is a screened hybrid. A quadrupole coupling, as NMR sees it, is C_Q = eQV_zz/h, where V_zz is the largest principal value in size of the electric field gradient at the nucleus, with the atoms at rest and no spin. η is that tensor's asymmetry, from 0 to 1, and near 1 the sign of C_Q means little. Q is 2.85783 for ²H, −25.58 for ¹⁷O, 772 for ¹¹⁵In, 107 for ⁷¹Ga and 122 for ⁶⁷Zn, in mb (Pyykkö, Mol. Phys. 116, 1328, 2018), the last good to 8%. The cores are frozen, so their polarisation is left out. The atoms described are any H, any hydroxyl's O, the nearest metal to any H on metal and, where electrons are trapped, the nearby metal or pair of metals whose spheres gain most s electrons in r²SCAN. Beside an H, those must also match the metals that hold the electrons in our DFT code. If that leaves no O or no metal, the most changed one is added, which is that within 4 Å whose 1s level the defect moves most, up or down. In, Ga and Zn count as bonded to O within 2.65, 2.35 and 2.5 Å, and to H within 2.45, 2.2 and 2.25, and H to O within 1.3.", "film's_making": "The film is modelled by 7 cubic, periodic and stoichiometric cells of 162 atoms, with no surface and no hydrogen of their own. A learned potential cooled each from a melt, at 10 K/ps from 1,900 to 700 K, at no pressure. 5 more of this film's cells were dropped for beginning to crystallise. r²SCAN relaxed the cells to zero pressure, though a cube keeps a shear stress of about 1 GPa, and aged them: it put a vacancy (neutral, and +2) or a proton at each O, or a hydride beside each metal atom, relaxed, undid that and relaxed again, and kept any form that was over 0.04 eV lower with no O–O or metal–metal bond. A wider search can still find lower ones. A sputtered or ALD film isn't made so, and its structure may differ.", "known_errors": "Against PySCF's r²SCAN with all electrons in 11 small molecules, the gradients at In, Ga and Zn were on average 10 to 12% too small with the usual potentials, and 2 to 4% with semicore ones, which free the next s and p shells. With either they were about 4% too small at O, and 3% too large at H. In four cells of amorphous InGaZnO₄, semicore potentials raised In's by 10%, Ga's by 9% and Zn's by 4%. No value here is corrected for that. In five defects' cells with the usual potentials, a cutoff of 600 eV or four k-points moved an element's in r²SCAN by under 1% on average. No larger cell was tried, and no second code has repeated a film.", "lab_check": "Against seven measured couplings of Zn, Ga and O in crystalline oxides and hydroxides, r²SCAN's median miss was 20%, which misses our bar of 15%, LAK's 20% and HSE06's 18%. r²SCAN's were 20 to 26% too small at three Ga, 43% at the one Zn, and up to 17% too large at three O. With semicore potentials, which we tried afterwards, its median miss was 18%. We found none at In or H, or in a film.", "series": "Quadrupole couplings: pairs of H in oxygen vacancies in amorphous In–Zn oxide (In:Zn = 1:1)", "cell": {"name": "cell 1, site 97", "atoms_with_no_defect": "In36 Zn36 O90", "side_Å": 12.82, "film's_density_g/cm³": 6.32}, "charge": "+2", "hydrogen_is": "one H on metal and a hydroxyl", "metals_about_the_vacant_site_in_the_perfect_film": "In2Zn", "atoms_within_4_Å_of_the_defect_or_described_below,_by_their_numbers_in_this_cell,_xyz_in_Å": "the vacant site: 0.00 0.04 -0.59; H 161: 0.00 0.00 0.00; H 162: 2.22 -2.34 1.50; O 72: 2.05 -2.55 0.53; O 120: 2.77 -2.36 3.00; In 21: 0.02 -1.85 0.08; Zn 57: -1.51 1.08 -0.09; In 34: 1.41 1.83 -0.82; O 158: -1.45 0.86 -2.23; Zn 38: 3.41 -1.51 -0.49; In 7: 4.26 -3.68 1.90; In 12: 1.08 -3.69 3.39; O 90: -0.31 -2.47 2.03; O 151: 1.58 1.76 1.34; O 76: 2.65 -4.95 2.40; O 109: 4.93 -2.03 0.75; O 102: -0.58 2.82 -0.50; O 140: -1.99 -2.04 -0.66; O 78: 1.14 1.77 -2.85; O 117: 3.06 0.36 -0.51; Zn 37: 0.01 1.54 2.67; O 79: -1.76 1.96 1.78; In 16: -0.13 0.29 -3.75; In 0: 2.26 -4.35 -0.96; In 17: 2.99 -0.68 4.17; In 28: -2.90 -0.69 -2.11; O 160: -3.35 0.37 -0.17; O 81: 0.41 -3.20 -1.54; Zn 51: -1.24 2.87 -2.28; O 111: 3.22 -2.75 -1.96; O 83: 4.34 0.35 2.79; O 150: 4.16 -5.06 0.01; Zn 43: -3.28 -1.52 0.77; O 145: 1.46 -0.94 -3.94; O 82: 0.02 0.08 3.83; Zn 42: 3.50 1.28 1.33; O 92: -2.97 -0.57 2.43; O 96: -0.21 -5.23 2.64", "nuclei": [{"nucleus": "²H of atom 161", "is": "an H on metal", "neighbours_(and_how_many_O_each_metal_has)": "In at 1.85 Å (4 O), Zn at 1.86 Å (4 O); nearest O at 2.72 and 2.80 Å", "C_Q_MHz": {"r²SCAN": 0.049, "LAK": 0.051, "HSE06": 0.05}, "η": {"r²SCAN": 0.49, "LAK": 0.48, "HSE06": 0.5}}, {"nucleus": "²H of atom 162", "is": "a hydroxyl's H", "neighbours_(and_how_many_O_each_metal_has)": "nearest O at 1.010 and 1.59 Å; its O has Zn at 1.99 Å (4 O), In at 2.19 Å (4 O), In at 2.35 Å (6 O)", "C_Q_MHz": {"r²SCAN": 0.166, "LAK": 0.163, "HSE06": 0.166}, "η": {"r²SCAN": 0.05, "LAK": 0.05, "HSE06": 0.05}}, {"nucleus": "¹⁷O of atom 72", "is": "a hydroxyl's O", "neighbours_(and_how_many_O_each_metal_has)": "Zn at 1.99 Å (4 O), In at 2.19 Å (4 O), In at 2.35 Å (6 O); H at 1.010 Å", "from_the_defect_Å": 1.01, "in_the_perfect_film": "Zn at 1.96 Å (4 O), In at 2.13 Å (6 O), In at 2.19 Å (5 O), In at 2.54 Å (6 O)", "moved_from_there_Å": 0.28, "in_the_perfect_film_in_r²SCAN": {"C_Q_MHz": 2.74, "η": 0.85}, "C_Q_MHz": {"r²SCAN": -3.98, "LAK": -4.24, "HSE06": -4.04}, "η": {"r²SCAN": 0.49, "LAK": 0.46, "HSE06": 0.52}}, {"nucleus": "¹¹⁵In of atom 21", "is": "the nearest metal to an H on metal", "neighbours": "O at 2.08, 2.15, 2.16 and 2.19 Å; H at 1.85 Å; nearest metal Zn at 2.97 Å", "from_the_defect_Å": 1.85, "in_the_perfect_film": "O at 2.05, 2.09, 2.15, 2.19 and 2.28 Å; nearest metal Zn at 2.96 Å", "moved_from_there_Å": 0.16, "in_the_perfect_film_in_r²SCAN": {"C_Q_MHz": 185, "η": 0.68}, "C_Q_MHz": {"r²SCAN": 104, "LAK": 104, "HSE06": 110}, "η": {"r²SCAN": 0.34, "LAK": 0.35, "HSE06": 0.35}}], "other_atoms_within_4_Å": {"columns": "the atom (and its neighbours), its distance from the defect in Å, C_Q in MHz in the perfect film in r²SCAN, the same here in r²SCAN, LAK and HSE06, and η here in r²SCAN", "rows": ["O 120 (In3) 1.60 6.13 4.16 3.76 4.47 0.38", "Zn 57 (4 O and 1 H, was 4 O) 1.86 25.4 24.7 25.0 24.7 0.57", "In 34 (5 O, was 6 O) 2.29 179 -277 -275 -294 0.93", "O 158 (In2Zn2, was In3Zn) 2.35 2.76 3.20 2.97 3.37 0.37", "Zn 38 (4 O) 2.46 -18.1 -17.1 -17.4 -17.8 0.85", "In 7 (5 O, was 6 O) 2.48 250 258 254 273 0.49", "In 12 (6 O) 2.58 -190 -129 -128 -136 0.38", "O 90 (In3Zn) 2.59 -2.11 -2.41 -2.23 -2.62 0.33", "O 151 (In2Zn2) 2.72 -1.38 -0.88 -0.84 0.83 0.97", "O 76 (In2Zn2) 2.79 2.76 -2.59 -2.43 2.77 0.98", "O 109 (In2Zn2) 2.83 2.83 3.01 2.85 3.13 0.56", "O 102 (In2Zn2) 2.84 -1.87 1.65 1.57 1.75 0.90", "O 140 (In2Zn2) 2.88 2.61 2.24 2.12 2.33 0.37", "O 78 (In3, was In3Zn) 3.07 2.92 5.26 4.88 5.55 0.52", "O 117 (In2Zn2) 3.08 -2.32 -3.02 -2.81 -3.17 0.28", "Zn 37 (4 O) 3.08 -21.1 -21.7 -21.8 -22.5 0.49", "O 79 (In2Zn2) 3.18 -2.25 -2.22 -2.14 -2.26 0.74", "In 16 (5 O) 3.18 -296 253 249 265 0.79", "In 0 (6 O) 3.18 178 -268 -268 -283 0.70", "In 17 (5 O) 3.23 -248 256 253 272 0.92", "In 28 (6 O) 3.36 93 -136 -136 -141 0.76", "O 160 (In2Zn3) 3.37 1.30 1.21 1.16 1.30 0.54", "O 81 (In3Zn) 3.40 1.80 -1.37 -1.19 -1.59 0.83", "Zn 51 (4 O) 3.53 -33.8 -30.3 -30.7 -31.8 0.31", "O 111 (In3Zn) 3.63 1.84 1.78 1.60 1.94 0.18", "O 83 (InZn3) 3.65 2.36 2.38 2.20 2.52 0.33", "O 150 (In3Zn) 3.66 -2.05 -1.74 -1.60 -1.95 0.29", "Zn 43 (4 O) 3.70 32.9 30.9 31.4 31.3 0.08", "O 145 (In3) 3.79 5.30 5.38 4.95 5.67 0.41", "O 82 (InZn2) 3.83 3.89 3.38 2.98 3.63 0.29", "Zn 42 (4 O) 3.84 24.1 24.1 24.8 24.6 0.47", "O 92 (In2Zn2) 3.87 2.80 2.69 2.53 2.83 0.39", "O 96 (In2Zn2) 3.95 2.55 2.62 2.42 2.79 0.18"]}, "run_times": ["r²SCAN ground state, with core levels and field gradients, in VASP, 2 runs (162 to 163 atoms): 388 to 546 s each on 16 vCPUs (AMD EPYC, Intel Xeon).", "LAK ground state, with core levels and field gradients, in VASP (163 atoms): 659 s on 16 vCPUs (Intel Xeon).", "HSE06 ground state, with core levels and field gradients, in VASP (163 atoms): 1,831 s on 16 vCPUs (Intel Xeon)."]}